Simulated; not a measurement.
{"material": "amorphous Zr₈₇Y₁₃ oxide", "family": "amorphous high-κ oxides", "design": {"base": "Zr", "second": "Y", "second_percent": 13, "third": null, "third_percent": 0, "fourth": null, "fourth_percent": 0, "nitrogen": 0}, "nominal_atomic_percent": {"O": 65.93, "Y": 4.43, "Zr": 29.64}, "method": "One cell of this glass, which learned potentials quenched from the melt and DFT then relaxed. One cell's values scatter about the glass's. Springs kept the hot anions from pairing. So fast a quench leaves more disorder than a real glass has, and the composition may really crystallise or unmix. VASP then calculated the cells in r²SCAN+rVV10 at one k-point, without spin. A cell counts as relaxed if no force is over 0.15 eV/Å. A learned potential proposes how the ions follow a strain or a field, and directions in which it slides are pinned. That can leave one cell's modulus a fifth too high. The moduli are Voigt's averages, an upper bound. Neighbours are counted within 1.32 times the cation's usual distance to its three nearest anions, and their means are over the cations. The mean bond length averages each kind of bond's median. The formation energy is from the elements' crystals and molecules, whose runs had their own cutoff and k-meshes, with no correction. The electrons' responses are plain r²SCAN's. The spectrum is of independent electrons on a finer mesh, with the empty bands raised by HSE06's shift. Tauc's line is fitted where α is 30,000 to 200,000 per cm, and no gap is given where it ends well below the cells' lowest transitions. The index is at 633 nm, from ε∞ in a finite field, with that spectrum's dispersion.", "check_against_measurements": {"summary": "Against measurements on dense films and bulk glasses of oxides and oxynitrides, this method's mean error, and its root-mean-square error in a change, were: density 1% low and 5% (45 cases); Young's modulus 18% low and 21% (29 cases); index 1% high and 3% (34 cases); dielectric constant κ 3% low and 37% (76 cases); Tauc gap 13% low and 23% (31 cases, and 1 with no value). Over amorphous materials of all sorts, they were 1% high and 2% for 50 bond lengths, and 1% high and 13% for 53 coordination numbers. No formation energy or thermal conductivity was compared.", "properties": {"density": {"bar": "met", "least_change_taken_as_resolved": "12%"}, "Young's modulus": {"bar": "missed, with an error in a change of 21% (23% among films), against a bar of 11% and 64% for predicting no change", "least_change_taken_as_resolved": "26%"}, "refractive index": {"bar": "missed, with an error in a change of 4.1% among films, against a bar of 3.5% and 19% for predicting no change", "least_change_taken_as_resolved": "7%"}, "dielectric constant κ": {"bar": "missed, with an error in a change of 37% (45% among films), against a bar of 15% and 90% for predicting no change", "least_change_taken_as_resolved": "57%"}, "Tauc gap": {"bar": "missed, with an error in a change of 23%, against a bar of 9% and 39% for predicting no change", "least_change_taken_as_resolved": "26%"}, "mean bond length": {"bar": "missed, with an error in a change of 2.7% among films, against a bar of 2% and 22% for predicting no change", "least_change_taken_as_resolved": "4%"}, "mean coordination number": {"bar": "missed, with an error in a change of 13% (15% among films), against a bar of 10% and 69% for predicting no change", "least_change_taken_as_resolved": "17%"}}}, "known_limit": "In the comparison with measurements, five of nine films with much La or Zr had a calculated κ of 1.6 to 1.8 times the measured one, though two of LaLuO₃ had a third too little. So a rise in κ that comes from adding either may not be real.", "atoms_in_the_cell": {"O": 67, "Y": 6, "Zr": 29}, "density_g_per_cm3": 5.451, "youngs_modulus_gpa": 121.928, "mean_coordination": 6.4, "mean_bond_length_angstrom": 2.161, "formation_energy_ev_per_atom": -3.681, "static_dielectric_constant": 22.328, "refractive_index": 2.152, "tauc_gap_ev": 5.219, "bulk_modulus_gpa": 102.884, "shear_modulus_gpa": 46.806, "electronic_dielectric_constant": 4.475, "hse06_gap_between_levels_at_gamma_ev": 5.13, "failures": [], "structure_from_the_learned_potential": {"cubic_cell_side_angstrom": 10.912, "positions_angstrom": {"O": [[2.835, 1.158, 1.09], [6.226, 4.349, 7.709], [10.155, 3.585, 7.648], [5.109, 9.476, 8.58], [8.17, 1.776, 1.851], [7.744, 2.442, 5.931], [5.235, 8.386, 0.188], [1.398, 1.454, 6.86], [6.487, 0.428, 7.019], [4.011, 10.686, 2.948], [5.312, 8.172, 4.817], [4.293, 5.624, 8.339], [4.52, 2.343, 7.163], [7.151, 5.199, 2.76], [8.603, 10.794, 3.603], [2.114, 4.087, 6.154], [4.035, 10.139, 6.1], [10.234, 1.087, 5.019], [3.416, 0.69, 8.788], [1.945, 5.602, 3.226], [0.579, 0.582, 2.137], [7.875, 9.244, 6.153], [7.644, 5.444, 5.842], [7.463, 0.107, 9.726], [2.44, 9.85, 10.687], [6.481, 6.224, 9.964], [6.333, 0.197, 4.638], [7.988, 7.609, 1.103], [1.721, 4.682, 0.745], [10.25, 5.837, 5.356], [10.598, 6.685, 10.328], [10.427, 8.798, 5.489], [9.96, 1.297, 10.127], [8.607, 10.214, 1.072], [10.861, 9.808, 10.271], [10.15, 5.845, 2.601], [3.062, 7.87, 8.173], [1.284, 2.948, 3.656], [0.653, 6.584, 7.906], [8.27, 7.421, 3.938], [8.906, 5.84, 8.258], [1.856, 10.636, 4.477], [9.689, 3.46, 3.829], [7.466, 2.848, 9.106], [10.422, 2.83, 1.311], [3.5, 8.15, 2.376], [5.918, 2.215, 3.202], [9.598, 0.05, 7.276], [3.018, 7.081, 10.629], [6.075, 7.412, 7.391], [1.141, 9.692, 7.791], [8.359, 8.544, 9.479], [4.438, 4.801, 0.481], [2.208, 7.986, 5.264], [5.304, 4.06, 4.923], [6.677, 3.479, 0.518], [10.863, 8.563, 2.522], [3.564, 3.277, 2.376], [5.616, 0.129, 0.615], [1.886, 4.408, 8.672], [3.572, 2.118, 4.696], [3.733, 5.901, 5.682], [4.595, 5.693, 2.896], [6.5, 9.336, 2.333], [1.63, 2.189, 9.981], [4.346, 2.873, 9.705], [9.253, 4.529, 10.473]], "Y": [[6.202, 7.294, 2.938], [5.644, 1.052, 8.93], [0.541, 7.258, 4.123], [1.217, 8.115, 9.678], [9.023, 7.326, 6.507], [0.212, 3.048, 5.713]], "Zr": [[5.664, 3.956, 2.243], [3.98, 9.829, 1.067], [3.124, 9.943, 7.852], [8.151, 3.864, 7.353], [8.243, 0.341, 5.716], [2.497, 5.916, 7.329], [5.814, 4.316, 9.747], [0.417, 4.327, 2.301], [3.27, 4.251, 4.388], [2.521, 1.233, 3.187], [0.471, 10.453, 6.012], [5.598, 5.686, 6.402], [2.657, 2.482, 7.999], [3.013, 3.104, 0.311], [6.71, 0.442, 2.6], [5.941, 9.288, 6.511], [8.557, 6.648, 10.305], [4.791, 7.456, 9.291], [7.061, 9.439, 0.127], [3.149, 6.162, 1.493], [9.318, 10.518, 9.204], [0.973, 0.526, 0.105], [9.013, 8.878, 2.574], [5.49, 1.989, 5.435], [8.652, 2.672, 0.027], [10.82, 5.021, 9.035], [3.474, 9.091, 4.338], [8.745, 5.299, 3.989], [9.878, 1.531, 2.937]]}}, "structure_relaxed_by_dft": {"cubic_cell_side_angstrom": 10.9, "positions_angstrom": {"O": [[2.823, 1.164, 1.07], [6.223, 4.378, 7.677], [10.158, 3.578, 7.642], [5.118, 9.486, 8.614], [8.133, 1.719, 1.821], [7.756, 2.447, 5.93], [5.25, 8.37, 0.223], [1.395, 1.432, 6.837], [6.523, 0.416, 7.044], [4.074, 10.703, 2.933], [5.311, 8.159, 4.826], [4.296, 5.615, 8.352], [4.537, 2.355, 7.159], [7.131, 5.194, 2.744], [8.563, 10.779, 3.597], [2.11, 4.063, 6.168], [4.018, 10.126, 6.139], [10.236, 1.059, 4.987], [3.42, 0.716, 8.767], [1.923, 5.579, 3.237], [0.575, 0.57, 2.123], [7.866, 9.227, 6.15], [7.635, 5.451, 5.825], [7.494, 0.158, 9.762], [2.466, 9.865, 10.593], [6.471, 6.218, 9.959], [6.303, 0.198, 4.666], [7.978, 7.584, 1.119], [1.69, 4.686, 0.737], [10.244, 5.8, 5.348], [10.584, 6.669, 10.334], [10.391, 8.786, 5.441], [9.963, 1.286, 10.086], [8.685, 10.162, 1.045], [10.866, 9.792, 10.242], [10.124, 5.828, 2.589], [3.068, 7.846, 8.177], [1.279, 2.935, 3.651], [0.645, 6.566, 7.914], [8.256, 7.398, 3.943], [8.893, 5.824, 8.253], [1.888, 10.64, 4.439], [9.669, 3.438, 3.805], [7.438, 2.852, 9.073], [10.392, 2.802, 1.289], [3.482, 8.17, 2.381], [5.904, 2.242, 3.207], [9.617, 0.023, 7.248], [3.014, 7.1, 10.641], [6.066, 7.419, 7.405], [1.135, 9.647, 7.769], [8.349, 8.534, 9.466], [4.415, 4.812, 0.471], [2.181, 8.038, 5.27], [5.292, 4.085, 4.923], [6.657, 3.471, 0.504], [10.868, 8.536, 2.51], [3.545, 3.28, 2.361], [5.606, 0.117, 0.613], [1.899, 4.408, 8.694], [3.579, 2.126, 4.694], [3.695, 5.918, 5.681], [4.575, 5.699, 2.894], [6.542, 9.329, 2.328], [1.619, 2.193, 9.944], [4.335, 2.874, 9.687], [9.23, 4.504, 10.461]], "Y": [[6.198, 7.294, 2.928], [5.645, 1.04, 8.939], [0.544, 7.234, 4.123], [1.209, 8.089, 9.673], [8.994, 7.31, 6.489], [0.198, 3.032, 5.703]], "Zr": [[5.642, 3.964, 2.216], [3.964, 9.817, 1.047], [3.111, 9.926, 7.902], [8.148, 3.883, 7.356], [8.246, 0.333, 5.718], [2.497, 5.906, 7.354], [5.794, 4.315, 9.705], [0.395, 4.302, 2.296], [3.258, 4.255, 4.393], [2.54, 1.253, 3.167], [0.498, 10.413, 5.983], [5.581, 5.72, 6.378], [2.657, 2.485, 7.964], [2.99, 3.119, 0.283], [6.637, 0.443, 2.629], [5.935, 9.296, 6.525], [8.546, 6.624, 10.312], [4.801, 7.453, 9.307], [7.082, 9.444, 0.142], [3.127, 6.16, 1.503], [9.319, 10.483, 9.179], [0.959, 0.537, 0.087], [9.011, 8.871, 2.593], [5.501, 2.021, 5.44], [8.617, 2.624, 0.012], [10.813, 4.99, 9.048], [3.477, 9.115, 4.344], [8.721, 5.279, 3.977], [9.853, 1.498, 2.917]]}}, "run_times": ["melt and quench on the learned potential PET-MAD-S 1.6 (with VASP's single points, to correct its pressure), 5 runs (97 to 102 atoms): 5,125 to 13,948 s each on 4 vCPUs (AMD EPYC).", "r²SCAN+rVV10 relaxation in VASP, 6 runs (97 to 102 atoms): 294 to 1,083 s each on 16 vCPUs (AMD EPYC, Intel Xeon).", "r²SCAN response to a field in VASP, 4 runs (97 to 102 atoms): 1,829 to 2,748 s each on 16 vCPUs (AMD EPYC).", "r²SCAN+rVV10 force constants in VASP, 4 runs (97 to 102 atoms): 424 to 775 s each on 16 vCPUs (AMD EPYC, Intel Xeon).", "r²SCAN+rVV10 elastic constants in VASP, 6 runs (97 to 102 atoms): 683 to 948 s each on 16 vCPUs (AMD EPYC, Intel Xeon).", "HSE06 levels in VASP, 4 runs (97 to 102 atoms): 215 to 305 s each on 16 vCPUs (AMD EPYC, Intel Xeon).", "r²SCAN optical spectrum in VASP, 4 runs (97 to 102 atoms): 515 to 1,334 s each on 16 vCPUs (AMD EPYC, Intel Xeon).", "melt and quench on the learned potential PET-MAD-S 1.6 (100 atoms): 7,322 s on 4 vCPUs (AMD EPYC)."]}